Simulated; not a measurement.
{"formula": "LaGe", "space_group": "Pnma", "property": "barrier to an atom's migration", "of": {"atom": "Ge", "mechanism": "vacancy", "path": "the easiest that leads in all three directions"}, "method": {"name": "r²SCAN in a supercell, on paths from nudged elastic bands in the learned potential PET-OMat", "program": "The DFT code, with UPET 0.3.1 and ASE 3.30 for the paths", "known_error": ""}, "notes": ["The barrier is the least energy, above the lowest form of one isolated vacancy, at which the hops that were found join into one network in three directions. The energy to make the vacancy, its binding to other defects, and zero-point motion are left out.", "The supercell has 48 atoms and repeats every 10.5 Å, with the crystal's lattice held. The vacancy is neutral, since the crystal is a metal.", "The potential's own figures and the size corrections come from structures that the learned potential PET-OMat relaxed and DFT didn't. The potential was trained on PBE.", "Each energy has its own size correction, for the strain between the defect and its periodic copies, which the potential finds in a cell of 288 atoms.", "PET-OMat takes no spins as input, and learned mostly from parallel ones.", "The search follows a limited number of forms and hops, and can miss a lower path.", "Fixed settings of the search for hops, unless a run says otherwise: BFGS relaxes the defect's forms to 0.015 eV/Å or for 150 steps, whichever comes first. Each hop is first relaxed halfway along, in up to 5 of the roomiest ways past the atoms in between. Only hops that may bear on a barrier, and a few more, get a band, by one of those ways. Another way gets one only if its middle lies below that band's top, so a lower way can be missed. A band starts with 5 to 9 images between its ends, and has springs of 1 eV/Å² and the improved tangent. FIRE moves it to 0.3 eV/Å or for 25 steps, and then, with its top image climbing and looser limits for the others, to 0.04 eV/Å or for 80 steps. A band that passes a resting place is split there. A top image that hasn't settled is then moved on its own, by BFGS. A hop is given up if its ends relax to other places, if over 0.12 eV/Å is left on its top image, or if an atom jumps over 2.2 Å between images. In a larger cell BFGS relaxes each form and saddle to 0.01 eV/Å or for 110 steps, with a saddle kept from moving along its unstable mode, or along its band if none is found. It counts as lost there if its fastest atom's distance to one of its 4 nearest neighbours changes by over 0.3 Å. Any band still running 120 minutes into the search is stopped, and so is any relaxation at 180 minutes.", "Fixed settings of the denser bands in PET-OMat: up to 12 hops that still have no saddle, and may decide the easiest path or the barrier that was asked for, get such bands from two starts, and keep the lower. Those have 7 to 35 images between their ends, whatever number the run has set, and springs of 5 eV/Å². FIRE moves them whole for up to 250 steps, and only then do their top images climb, by BFGS. They are given up 220 minutes into the search, and in this potential the search's other two limits on time are 180 minutes longer than usual.", "Fixed settings of DFT's correction of a hop: it takes up to 10 quasi-Newton steps, which start from the potential's force constants and move no atom over 0.2 Å. They end once the next is predicted to change the energy by under 0.02 eV, or 0.06 after the last that is allowed, and that change is added. A saddle whose first forces reach 0.15 eV/Å (rms) is also tested by a step off it, if any step is left.", "The remaining notes are on the crystal's structure and ground state.", "A real form can lie above another if it is made at high pressure or temperature. DFT can also misrank two forms, as r²SCAN puts rutile above anatase, and hcp Co above bcc."], "caution": "Some of these results are doubtful; see the notes after them.", "structure": {"cell": {"a": 8.495, "b": 4.147, "c": 6.13}, "sites": [["La", "4c", 0.1809, 0.25, 0.1169], ["Ge", "4c", 0.0359, 0.25, 0.6297]], "relaxed_in": "r²SCAN", "starting_structure": "a calculated one from the Materials Project"}, "values": {"barrier_in_all_three_directions_eV": 2.68, "hops_calculated_in_DFT": [{"between": "two Ge sites", "length_Å": 4.5, "direction": "along ⟨201⟩", "saddle_above_the_lowest_form_eV": 2.68}], "neighbours_of_the_moving_atom": {"at_the_limiting_saddle": "4 La at 2.71 to 3.15 Å, 1 more La at 3.32 Å and 6 Ge at 4.01 to 4.06 Å", "nearest_other_atom_there": "La at 4.89 Å", "nearest_La_there_had_they_not_moved": "2.08 to 3.37 Å", "nearest_La_when_it_is_on_its_lattice_site": "7 at 3.18 to 3.38 Å"}, "size_correction_in_the_barrier_eV": -0.19, "by_the_learned_potential_alone": {"barrier_in_all_three_directions_eV": 2.61, "energies_along_the_limiting_hop_without_size_correction_eV": [0.01, 0.32, 1.09, 1.96, 2.59, 2.8, 2.63, 2.08, 1.22, 0.36, 0.01], "limiting_hop_bows_by_Å": 0.7}}, "ground_state": {"method": "r²SCAN", "program": "dft", "energy_above_hull_meV_per_atom": 14, "magnetic_order": "antiferromagnetic", "kind_of_order_is_decided_in_this_method": false}, "notes_on_the_results": {"notes": ["The path also needs 1 other kind of hop, with a lower saddle, which this calculation left to the potential. Only hops between Ge's own sites were tried, though in an alloy a path through another element's may be lower.", "The supercell's net moment is 1.1 μB with the vacancy at rest, and 1.3 at the saddle. Each was started from one pattern of spins, and other states of the spins or orbitals, which weren't searched, could shift the barrier.", "On the potential's vacancy and saddle, r²SCAN found forces of 0.09 eV/Å (rms). Relaxing them in r²SCAN moved atoms by up to 0.14 Å. That took 1 step for the vacancy and 1 step for the saddle.", "Of 8 candidate hops, the potential has a finished band for each. With no correction for the cell's size, it has the limiting hop's top at 2.80 eV. The lowest hops that this calculation left to the potential are one of 2.68 Å, with its top at 0.66 eV; one of 4.15 Å along b, at 2.26 eV; one of 5.03 Å, at 2.41 eV.", "The easiest path, which crosses the crystal along b, takes 0.77 eV, by a calculation that rests partly on structures which only the potential relaxed.", "In the supercell the potential has 0.66 eV for the saddle that limits its own easiest path, and on the same structures, with no atom moved, a second potential, MACE-MPA-0, has 0.71 eV.", "The remaining notes are on the crystal's structure and ground state.", "The crystal lies 14 meV per atom above another structure of this formula, a measured one (COD 7222537) in space group Cmcm.", "The magnetic order is undecided, since the lowest states are too close to rank with confidence. Only some starts reach its moments, and DFT often gives such a metal moments that the real one lacks, so this one's may not be real."]}, "run_times": {"this_property": ["The learned potential PET-OMat, relaxations and nudged elastic bands for a vacancy's hops, then single points of the smaller cell in MACE-MPA-0 (47 atoms, at least 8 paths, minima and saddles relaxed again with 287 atoms): 4.6 min on 16 vCPUs (AMD EPYC).", "The learned potential PET-OMat, finite-difference Hessian to precondition DFT's steps, 2 runs (47 atoms): 18 to 24 s each on 4 vCPUs.", "r²SCAN single point, 4 runs (47 atoms, 48 k-points, spin-polarised): 9.3 to 29 min each on 16 vCPUs, summing to 85 min.", "Together these used 24 vCPU-hours."]}}